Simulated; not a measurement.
{"formula": "Ni2RuZn", "space_group": "P4/mmm", "property": "plasma frequency and Fermi velocity", "method": {"name": "r²SCAN", "program": "The DFT code and BoltzTraP2 26.3.1", "known_error": "In our tests on 28 metals, its plasma frequencies missed the measured ones by 13% in the median and were mostly too high, most of all in the magnets Fe and FeSn, at 1.7 and 2.6 times the measured."}, "notes": ["BoltzTraP2 interpolated the bands from 1330 irreducible k-points. The sums over the Fermi surface are at 300 K, without spin–orbit coupling. The plasma frequency is Drude's, unscreened. All electrons are taken to have one mean free path λ, which isn't calculated. Correlations that make electrons heavier are left out.", "These are the figures of the magnetic order that is given, and can change much with that order."], "caution": "The crystal's structure or ground state is in some doubt; see the notes after the results.", "structure": {"cell": {"a": 2.586, "c": 7.098}, "sites": [["Ni", "2g", 0, 0, 0.2523], ["Ru", "1c", 0.5, 0.5, 0], ["Zn", "1d", 0.5, 0.5, 0.5]], "relaxed_in": "r²SCAN", "starting_structure": "a calculated one from the Alexandria database"}, "values": {"plasma_frequency_eV": 5.21, "rms_fermi_velocity_1e5_m_per_s": 4.39, "resistivity_times_mean_free_path_1e-16_ohm_m2": 9.11, "lowest_plasma_frequency_eV": 3.3, "highest_plasma_frequency_eV": 5.94, "resistivity_times_mean_free_path_along_best_axis_1e-16_ohm_m2": 7.04, "resistivity_times_mean_free_path_along_worst_axis_1e-16_ohm_m2": 22.2}, "ground_state": {"method": "r²SCAN", "program": "dft", "energy_above_hull_meV_per_atom": 92, "magnetic_order": "antiferromagnetic", "kind_of_order_is_decided_in_this_method": false}, "notes_on_the_results": {"notes": ["The plasma frequency is 5.94 eV in the ab plane and 3.30 along c, with a root mean square of 5.21. On their own k-mesh, these sums have 0.64 states per eV and atom at the Fermi level.", "The resistivity times λ is 7.04 × 10⁻¹⁶ Ω m² in the ab plane and 22.2 along c, with a harmonic mean of 9.11.", "The remaining notes are on the crystal's structure and ground state.", "The magnetic order is undecided, since the lowest states are too close to rank with confidence. DFT often gives a metal weak moments that the real one lacks, so this one's may not be real.", "The ground state leaves out spin–orbit coupling, which is strong on Ru, and can change or remove the moments, and with them the order and any gap."]}, "run_times": {"this_property": ["r²SCAN single point with band energies, 9 runs (8 atoms, 2,166 k-points, spin-polarised): from 20 s (bands at 100 k-points) to 58 s (bands at 320 k-points) on 16 vCPUs (Intel Xeon), summing to 5.4 min.", "BoltzTraP2, band interpolation and Boltzmann transport, 4 runs (8 atoms, 20 bands): from 10 s (100 irreducible k-points) to 45 s (1,330 irreducible k-points) on 4 vCPUs (AMD EPYC), summing to 99 s.", "Together these used 93 vCPU-minutes."]}}